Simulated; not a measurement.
{"material": "amorphous Y₂O₃ on Ga₂AsP", "family": "amorphous insulators on silicon, germanium and other cubic channels", "design": {"channel": "Ga2AsP", "host": "Y", "guest": null, "share": 0.4, "nitrogen": 0}, "what": "band alignment of amorphous Y₂O₃ and Ga₂AsP(001), as the mean of 10 stacks", "method": "A stack is periodic, with two abrupt interfaces on Ga₂AsP(001), and has no native oxide, interlayer, hydrogen or fixed charge. Both of the channel's faces end in Ga. The insulator has just enough extra anions to take the electrons of the faces' cut bonds. The channel is an unstrained, ordered cell of eight atoms, and not a random alloy. The insulator was melted and quenched between the faces by the learned potential PET-MAD, with every mass set to 25 u, under restraints that keep the channel whole, its back bonds free of anions, the anions apart and the film unpolarised. Then r²SCAN relaxed it for up to about eight steps at one k-point, with the channel's inner planes held, and lined up the two sides by the potentials at their atoms. The insulator's edges are medians over 6 cells of the glass alone, which PET-MAD quenched and r²SCAN relaxed. They are from PBE0 with 1/ε∞ of exact exchange, in one snapshot of PET-MAD's zero-point and 300 K vibrations. The channel's edges are HSE06's at r²SCAN's lattice, with the valence edge raised as spin–orbit coupling raises r²SCAN's. The code is our DFT code, but for the channel's lattice and spin–orbit shift and the glass's ε∞, which are VASP's. The optical permittivity is from r²SCAN in VASP.", "check_against_measurements": {"summary": "This method failed its check, against internal photoemission from one group on 12 channels and photoemission from seven groups on silicon. Between channels, a change in the insulator's conduction edge over the channel's valence edge was 0.68 eV off (root mean square), where 0.5 was allowed and predicting no change gives 0.70. A change of insulator was 0.69 eV off for electrons, against 0.64, and 0.87 for holes, against 0.92. Without silica, both were about twice as far off as predicting no change. Against internal photoemission, the conduction edges of insulators other than silica lay 0.5 eV too low on silicon, on average, and 0.5 eV too high on germanium. Barriers for holes were 0.7 eV too high on average, and Al₂O₃'s and HfO₂'s on silicon 0.9 to 2.3 eV too high. Nine of the alloy channels weren't compared, SiGe among them. The channel's gap, which the barrier for electrons subtracts, is unchecked, as are the density, the permittivity and the bonds.", "properties": {}}, "caveats": ["The potential feels no long-range field, and it sets where the ions near the interface end up, and so the interface's dipole. Melting eight pairs again in r²SCAN moved their mean barriers by up to 0.7 eV, and the standard errors leave that out.", "A stack has a gap if r²SCAN gives it over 0.3 eV at its one k-point. The others are averaged in, and the mean is unsound if they are the majority.", "By our own rule, a cell is partly crystallised if its cations' strongest Bragg peak is over half a perfect crystal's. Glassy ones have 0.15 to 0.4 of it, and some lie between.", "The hybrid's gaps of these glasses can miss those of real films by about 2 eV either way. Silica's is 9.9 eV against a measured 8.9 (Afanas'ev and Stesmans, 2000)."], "percent_of_stacks_with_a_gap": 100.0, "channel_gap_ev": 1.815, "values": {"electron_barrier_ev": 1.359, "hole_barrier_ev": 2.289, "insulator_gap_ev": 5.464, "density_g_cm3": 4.997, "optical_permittivity": 3.81}, "standard_errors_of_sampling": {"electron_barrier_ev": 0.098, "hole_barrier_ev": 0.082, "insulator_gap_ev": 0.091, "density_g_cm3": 0.03, "optical_permittivity": 0.018}, "standard_deviation_between_stacks_ev": 0.238, "with_the_glass_edges_from": {"r2scan": {"electron_barrier_ev": 0.696, "hole_barrier_ev": 1.249}, "hse06": {"electron_barrier_ev": 0.966, "hole_barrier_ev": 1.974}, "dielectric_dependent_pbe0_at_rest": {"electron_barrier_ev": 1.344, "hole_barrier_ev": 2.449}}, "partly_crystallised_but_counted_with_the_rest": {"stacks": "1 of 10", "cells_of_the_glass": "3 of 6"}, "definitions": "The barrier for holes is the channel's valence edge less the insulator's, and that for electrons is the insulator's conduction edge less the channel's. By our own rule, the glass's valence edge passes over one filled level for every 20 anions, which in oxides usually puts it 0.2 to 0.7 eV under the highest, and with nitrogen can put it further. Its conduction edge passes over up to as many empty levels that are spread over fewer than ten atoms.", "run_times": ["r²SCAN and HSE06 on the channel's crystal in our DFT code (8 atoms): 49 s on 16 vCPUs (AMD EPYC).", "melt, quench and vibrations of the glass with PET-MAD, 6 runs (100 atoms): 794 to 1,457 s each on 4 vCPUs (AMD EPYC, Intel Xeon).", "r²SCAN relaxation of the glass in our DFT code, 6 runs (100 atoms): 71 to 793 s each on 16 vCPUs (AMD EPYC, Intel Xeon).", "levels of the glass in our DFT code, once with HSE06 and twice with dielectric-dependent PBE0, 6 runs (100 atoms): 268 to 374 s each on 16 vCPUs (AMD EPYC, Intel Xeon).", "melt and quench of the insulator on the channel with PET-MAD, 10 runs (220 atoms): 635 to 1,402 s each on 16 vCPUs (AMD EPYC, Intel Xeon).", "r²SCAN relaxation of the stack in our DFT code, 10 runs (220 atoms): 168 to 568 s each on 16 vCPUs (AMD EPYC, Intel Xeon)."]}